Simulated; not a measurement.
{"material": "amorphous As₂₁In₁₇Ag₅Se₅₇", "nominal_atomic_percent": {"Ag": 5.0, "As": 21.0, "In": 17.0, "Se": 57.0}, "how_its_cells_were_made": "The learned potential PET-MAD-S 1.6 cooled 6 melts of about 100 atoms (starting temperature 1100 to 1300 K) at 8.4 to 10 K/ps, under 1 GPa and with its pressure corrected to DFT's, to 45% of their starting temperature, and then to 300 K in a few ps. VASP, in r²SCAN+rVV10 without spin, then relaxed each glass's atoms and volume at 0 K. The melts were cooled under a load, which was chosen to bring six trial glasses near their measured densities. So fast a quench leaves more disorder than a real glass has, and the composition may really crystallise or unmix.", "cell": "Number 2 of 6. One cell's values scatter about the glass's.", "atoms_in_the_cell": {"Ag": 5, "As": 22, "In": 17, "Se": 58}, "structure": {"method": "A learned potential's quench, last relaxed in r²SCAN+rVV10 by our DFT code.", "cubic_cell_side_angstrom": 14.136, "positions_angstrom": {"Ag": [[10.68, 13.53, 0.97], [3.93, 6.89, 0.09], [5.97, 0.98, 2.56], [9.47, 12.82, 5.85], [7.4, 6.98, 2.24]], "As": [[6.3, 6.85, 9.35], [1.07, 11.47, 11.62], [2.96, 0.37, 8.13], [0.09, 11.02, 1.09], [5.04, 9.02, 3.81], [6.54, 5.64, 12.66], [7.65, 9.9, 6.87], [9.69, 4.41, 11.66], [11.82, 3.74, 1.83], [7.62, 9.88, 4.38], [7.38, 3.8, 5.19], [1.49, 11.64, 3.07], [9.8, 7.85, 8.51], [0.51, 7.31, 10.84], [7.41, 11.88, 0.32], [12.88, 8.75, 9.79], [3.31, 12.66, 1.73], [9.38, 3.45, 2.37], [11.03, 6.47, 0.83], [11.98, 12.0, 10.4], [5.0, 3.09, 13.45], [13.17, 0.19, 7.13]], "In": [[5.2, 3.49, 7.84], [12.86, 8.35, 6.06], [0.33, 1.91, 4.23], [1.86, 9.24, 5.72], [3.49, 4.0, 2.94], [4.82, 12.39, 5.78], [7.02, 9.46, 12.34], [8.85, 0.43, 12.24], [10.67, 9.7, 2.54], [0.47, 2.87, 0.37], [3.64, 8.73, 11.07], [0.27, 6.13, 3.84], [10.29, 2.07, 7.13], [12.22, 1.97, 11.5], [1.99, 3.89, 11.11], [5.03, 0.29, 11.09], [4.05, 10.53, 0.41]], "Se": [[4.69, 6.17, 11.07], [11.39, 13.64, 12.14], [5.69, 3.41, 1.64], [2.97, 4.46, 13.52], [5.31, 12.66, 3.17], [2.02, 1.85, 2.24], [8.1, 3.68, 7.49], [3.48, 12.77, 9.82], [10.0, 10.0, 7.37], [12.81, 14.13, 4.77], [10.33, 8.64, 0.18], [1.64, 3.01, 6.22], [2.34, 9.03, 13.27], [10.0, 1.07, 4.64], [8.82, 5.31, 0.82], [10.25, 2.62, 13.22], [10.69, 8.36, 10.71], [7.13, 12.22, 7.13], [4.97, 6.11, 7.51], [0.6, 1.81, 12.07], [2.39, 13.11, 6.26], [5.47, 6.79, 4.01], [10.95, 13.69, 7.95], [13.94, 10.61, 6.45], [5.25, 0.8, 7.46], [1.8, 8.74, 9.31], [12.8, 4.0, 4.06], [0.02, 12.9, 9.95], [12.91, 2.56, 7.47], [12.52, 1.47, 1.41], [11.85, 6.79, 7.87], [3.87, 3.02, 5.32], [12.21, 11.84, 2.19], [5.86, 9.33, 9.79], [2.27, 6.12, 2.26], [10.92, 3.42, 9.8], [8.14, 0.05, 0.6], [5.9, 8.63, 0.53], [0.0, 5.48, 0.15], [4.43, 9.65, 6.17], [8.94, 11.65, 3.48], [0.74, 12.79, 13.7], [0.37, 5.24, 9.67], [4.12, 2.76, 10.15], [13.04, 10.27, 11.92], [8.99, 11.17, 12.82], [1.03, 6.79, 6.23], [7.45, 0.4, 10.17], [7.59, 1.42, 4.73], [12.19, 5.77, 12.92], [12.33, 7.69, 3.62], [8.2, 7.17, 11.95], [5.58, 11.84, 12.73], [7.38, 3.85, 11.21], [4.25, 0.86, 13.52], [2.1, 9.31, 3.07], [9.08, 8.09, 4.05], [9.48, 4.63, 4.44]]}}, "density": {"method": "The volume that VASP's r²SCAN+rVV10 gave after the learned potential's quench.", "known_error": "It was about 4% under the measured density in 32 chalcogenide glasses and films.", "g_per_cm3": 5.13}, "thermal_conductivity": {"method": "Calculated by the harmonic theory of Allen and Feldman, in r²SCAN+rVV10 without spin, by our plane-wave PAW DFT code. That relaxed the cell's atoms again at its volume, to 0.003 eV/Å, and found its force constants by perturbation theory, at 420 eV and Γ. They were interpolated to 4×4×4 wavevectors, with the long-ranged forces of the Born charges. A mode's diffusivity sums its couplings to the others by the heat flux, and we gave that sum's delta function a Gaussian's standard deviation of 0.38 meV, which is four spacings of the lower half of the modes. The modes have Bose–Einstein statistics, and the structure is frozen at every temperature. Anharmonicity, the long free paths of sound waves, any electrons' heat and a film's interfaces are left out.", "known_error": "It usually reads low, and it failed its check on changes. For about 35 chalcogenide glasses and films at room temperature, it gave a median of about 0.75 of the measured value, and 0.6 to 1.15 for eight in ten. Most bulk selenides read about 0.7, as did Ge₂Sb₂Te₅, the best-measured film, while one laboratory's films and two Te-rich glasses mostly read high. It followed the changes among bulk Ge–Ga–Se glasses, but among like tellurides it did worse than assuming none. Other temperatures are unchecked, and many such glasses soften or crystallise below 600 K.", "at_300_k_w_per_m_k": 0.171, "along_x_y_and_z_at_300_k_w_per_m_k": [0.205, 0.156, 0.153], "by_temperature_w_per_m_k": {"100 K": 0.154, "150 K": 0.164, "200 K": 0.168, "250 K": 0.17, "300 K": 0.171, "400 K": 0.173, "500 K": 0.173, "600 K": 0.174}}, "dielectric_response": {"method": "Perturbation theory in r²SCAN+rVV10 by our DFT code, on one shifted k-point, with the ions' part from the harmonic modes at Γ. One soft mode can dominate that part in a cell.", "known_error": "These weren't checked against measurements, and defect levels in a quenched cell's gap can inflate them. In 99 chalcogenide cells the electronic constant was a median 6% above that of a method in VASP, and the static one 9%.", "electronic_dielectric_constant": 9.26, "static_dielectric_constant": 18.0, "mean_born_charges_e": {"Ag": 1.13, "As": 1.68, "In": 3.04, "Se": -1.63}}, "run_times": ["r²SCAN+rVV10 relaxation, perturbation theory with a field and Allen–Feldman sums in our DFT code (102 atoms): 4,129 s on 16 vCPUs (AMD EPYC)."]}